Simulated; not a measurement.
{"series": "Scattering at V3Si(100), ending in Si and V, with about 8 annealed adsorbed atoms on each nm²", "what_changes": "the element", "about": "These values are gathered from the members' own records, and the series may have further members that aren't given here. A pair of members is compared in the methods that have both. The methods disagree on it if two put it in opposite orders, each by more than any stated margin, and it's otherwise too close to tell if one is within that margin. Signs are counted likewise. A percentage is null where the mean size is within the margin. Agreement between methods doesn't show that they're right.", "quantities": [{"quantity": "drift_lost", "methods_and_checks": ["Plane-wave PAW DFT in the DFT code gave the probabilities with which the face reflects each Bloch state at the Fermi level of a half-infinite crystal into each other one. Boltzmann's equation then gave what that costs a current along the face, with the crystal's own band velocities and one mean free path for all states. Nothing is fitted. Structures were relaxed in r²SCAN (with rVV10 under a sheet), in cells about 1 nm wide, but for steps and ordered layers. A learned potential first relaxed any defects and roughness, and annealed or melted any cover that was laid at random, which may have ordered. All methods share those structures. Faces and their endings were chosen by their geometry, and not by their energies. drift_lost is 0 for a face that keeps every electron's velocity along it, and 1 for a diffuse one, and it passes 1 where electrons are turned back. One minus it is the specularity that gives a thick film the same resistivity under Fuchs' boundary condition on this crystal's own Fermi surface. That isn't the one that the free-electron formula would fit, nor the share that keeps its wavevector. The added resistivity times the thickness is for one such face on a film that is much thicker than the mean free path, and doesn't depend on that path. Both are means over the current's directions in the face, unless one is named. A point defect's cross-section is the rise in drift_lost over the flat bare face's, times the area for each defect. The atoms are frozen. Left out are roughness on scales beyond the cell, any conduction by surface states or by a covering layer itself, collisions while an electron lingers at the face, and a thin film's own quantised bands. This method missed its lab check. The main method differed from 14 measured rises in resistivity of thin single-crystal films, of 6 elemental metals, by a factor of 1.8 on average (all too low), with a guessed roughness or cover and the other face diffuse. In the one magnet it was over fourfold too low. It differed from 12 measured effects of covering or roughening a face by a factor of 2.0 on average, and on differences between one metal's covers did hardly better than predicting none. Nearly all of those measurements are from one laboratory. No compound has a firm check. Earlier calculations of scattering at faces missed too. For adsorbates in eight small cells, a cutoff of 570 eV, a thicker slab and a denser self-consistent mesh each moved drift_lost by at most 1.5%, four times the summed k-points by at most 3% (but one bare face's by 7%), and a deeper and finer relaxation by at most 6%. Cells 1.5 times as wide moved it by at most 3% for four rough faces and by +13% for an oxidised one, and raised four lone adsorbates' cross-sections by 0 to 23%. A smearing of 0.2 eV can itself change a face's reflections. Quantum wave packets, in tight-binding models fitted to DFT, were run on wide unrelaxed films 4 to 10 nm thick, with a lifetime of 15 fs. Their rise over the bulk's resistivity was the following multiple of this model's for the same finite film: 1.07 to 1.4 for rough Cu(111) and Cu(100), 1.4 to 1.6 for rough Rh(111), 1.6 to 2.4 for rough Mo(100), 0.8 to 0.9 for flat Cu(111), 1.2 to 1.3 for flat Rh(111), and 1.6 to 1.9 for flat Mo(100). On flat Cu(100) they gave a rise of 2 to 4%, where this model gives under 0.5%."]}]}